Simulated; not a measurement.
{"formula": "Cd4Te3Se", "space_group": "Pmm2", "property": "band gap under pressure", "method": {"name": "r²SCAN+rVV10, from cells of slightly less and more volume with the shape and atoms relaxed, at 0 K", "program": "dft", "known_error": "In our tests of r²SCAN on nine mostly stiff crystals without moments, the gap's dE/d ln V was on average 1.0 eV from the measured one and its dE/dP 7 meV per GPa, though a soft crystal's error per GPa can be many times that."}, "notes": ["The slopes leave out spin–orbit coupling, which can change them.", "The remaining notes are on the crystal's structure and ground state.", "Without spin–orbit coupling, a narrow gap in r²SCAN+rVV10 of a compound of Sb, Te, Hg or Tl can be too wide as well as too narrow.", "With spin–orbit coupling a gap in r²SCAN+rVV10 is usually too narrow, so it needn't be nearer the real one than the gap without."], "caution": "The crystal's structure or ground state is in some doubt; see the notes after the results.", "values": {"gap_slope_with_pressure_meV_per_GPa": 55.3, "gap_slope_with_log_volume_eV": -2.49, "least_direct_gap_slope_with_log_volume_eV": -2.49, "hydrostatic_bulk_modulus_GPa": 45.0}, "structure": {"cell": {"a": 4.538, "b": 9.083, "c": 6.397}, "sites": [["Cd", "1a", 0, 0, 0], ["Cd", "1b", 0, 0.5, 0.0345], ["Cd", "2h", 0.5, 0.2619, 0.4997], ["Te", "1c", 0.5, 0, 0.2599], ["Te", "2g", 0, 0.258, 0.7591], ["Se", "1d", 0.5, 0.5, 0.2576]], "relaxed_in": "r²SCAN+rVV10", "starting_structure": "a calculated one from the Materials Project"}, "ground_state": {"method": "r²SCAN+rVV10", "program": "dft", "energy_above_hull_meV_per_atom": 8, "band_gap_eV": 0.98, "band_gap_with_spin_orbit_eV": 0.77, "magnetic_order": "none"}, "notes_on_the_results": {"notes": ["With 2% less and more volume (steps of 0.02 in ln V), and the shape and atoms relaxed, the pressure changes by +0.94 and −0.86 GPa, which is a bulk modulus of 45.0 GPa. Each 1% of volume changes a by 0.33%, b by 0.32% and c by 0.35%.", "The r²SCAN+rVV10 gap changes by +49 meV when squeezed and by −51 meV when stretched, so dE/d ln V is −2.49 eV and dE/dP is 55.3 meV per GPa.", "The gap stays direct, so the least direct gap has nearly the same slope.", "The remaining notes are on the crystal's structure and ground state.", "Learned potentials relaxed some other structures of this formula and put them higher, and DFT didn't calculate them, so one may still be lower."]}, "run_times": {"this_property": ["r²SCAN+rVV10 relaxation in a fixed cell, 8 runs (8 atoms, 140 k-points): from 29 s (3 steps) to 89 s (4 steps) on 16 vCPUs, summing to 6.7 min.", "r²SCAN+rVV10 single point with band energies, 3 runs (8 atoms, bands at 36 k-points): from 25 s (96 k-points) to 27 s (36 k-points) on 4 vCPUs (AMD EPYC), summing to 78 s.", "Together these used 1.9 vCPU-hours."]}}